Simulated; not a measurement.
{"formula": "CuS", "space_group": "P6_3/mmc", "property": "the optical frequencies, with the atoms that move in each", "method": {"name": "lattice dynamics at Γ, starting from the crystal as relaxed in RPBE", "program": "our DFT code", "run_in": "RPBE", "as_run": ["Our DFT code calculated the vibrations at Γ by perturbation theory in RPBE, for the relaxed crystal."], "in_general": "The harmonic frequencies at the zone centre of the primitive cell are calculated in the ground state's own method and magnetic order, for a metal or an insulator. They leave out the longitudinal shift, anharmonicity and the rest of the zone, so they can't show that a crystal is stable. Against 15 or more crystals' measurements, r²SCAN's and HSE06's highest frequency was typically 2 or 3% off, more if soft. Our DFT code gives the force constants, or VASP the forces on displaced atoms, from which our own scripts take them. The scripts impose the crystal's symmetry and the acoustic sum rule, and find the modes."}, "notes": ["Our DFT code calculated the vibrations at Γ by perturbation theory in RPBE, for the relaxed crystal."], "caution": "Some of these results are doubtful; see the notes after them.", "structure": {"cell": {"a": 3.853, "c": 16.732}, "sites": [["Cu", "2c", "1/3", "2/3", 0.25], ["Cu", "4f", "1/3", "2/3", 0.6068], ["S", "2d", "1/3", "2/3", 0.75], ["S", "4e", 0, 0, 0.0637]], "relaxed_in": "RPBE", "starting_structure": "a measured one from the Crystallography Open Database"}, "values": {"lowest_optical_vibration_at_Γ_in_cm⁻¹": 12, "highest_vibration_at_Γ_without_the_longitudinal_shift_in_cm⁻¹": 418}, "notes_on_the_results": {"notes": ["Optical vibrations at Γ in cm⁻¹, each with the element that has the largest share of its kinetic energy: 12 (×2, 68% Cu), 18 (×2, 69% Cu), 27 (×2, 68% Cu), 32 (93% Cu), 32 (99% Cu), 61 (×2, 81% Cu), 63 (×2, 81% Cu), 97 (89% Cu), 98 (78% Cu), 129 (100% Cu), 174 (61% S), 196 (78% S), 207 (×2, 68% S), 207 (×2, 68% S), 227 (89% S), 239 (×2, 81% S), 239 (×2, 81% S), 244 (98% S), 323 (×2, 68% S), 323 (×2, 68% S), 416 (100% S), 418 (100% S).", "The lowest frequency is too near zero to tell whether the crystal would distort, since for such a vibration a real one under 20 cm⁻¹ can't be told from an imaginary one.", "Each element's frequency in cm⁻¹, if one of its atoms moved in every primitive cell, all in step, with the other atoms held, as a root mean square over sites and directions: Cu 131 and S 246. That leaves out the forces between an atom and its own copies, the nearest 3.9 Å away, so an atom that moved alone could be far faster. The root mean square of all the frequencies at Γ, with the three acoustic ones as zero, is 197 cm⁻¹."], "on_the_method": {"caveats": ["The lowest frequency is too near zero to tell whether the crystal would distort, since for such a vibration a real one under 20 cm⁻¹ can't be told from an imaginary one."]}}, "run_times": {"this_calculation": ["Our DFT code, RPBE DFPT Γ-point phonons with their ground state (12 atoms, 507 k-points): 4.2 min on 16 vCPUs (Intel Xeon)."]}}